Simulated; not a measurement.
{"material": "amorphous La₀.₈Zr₀.₂O₁.₆ on monolayer MoTe₂", "family": "amorphous insulators on monolayer channels", "design": {"channel": "MoTe2", "host": "La", "guest": "Zr", "share": 0.2, "nitrogen": 0}, "what": "one cell of amorphous La₀.₈Zr₀.₂O₁.₆", "formula": "La28Zr7O56", "method": "Quenched from the melt with the learned potential PET-MAD, which also gave the vibrations, and relaxed with its cell in r²SCAN (our DFT code). The gap with vibrations is from one snapshot, so its difference from the gap at rest is noisy. A gap is at Γ. It passes over one filled level for every 20 anions, and up to as many empty ones that are spread over fewer than ten atoms. The optical permittivity is from r²SCAN in VASP.", "check_against_measurements": {"summary": "This method failed its check, against 20 barriers for holes by photoemission on MoS₂ and WS₂ of one or more layers. A change of insulator was 1.31 eV off (root mean square), where 0.5 was allowed and predicting no change gives 1.28. The values were 1.0 eV off, and the worst, one each of TiO₂ and ZnO, 2.5 eV. Three changes of channel on silica were 0.95 eV off, against 0.57. Six conduction edges by internal photoemission were from 0.4 eV too low to 1.4 eV too high. These figures are from before hydrogen was tethered to the anions in the melt. The channel's gap, which the barrier for electrons subtracts, is unchecked, as are the density, the permittivity and the bonds.", "properties": {}}, "caveats": ["By our own rule, a cell is partly crystallised if its cations' strongest Bragg peak is over half a perfect crystal's. Glassy ones have 0.15 to 0.4 of it, and some lie between.", "The hybrid's gaps of these glasses can miss those of real films by about 2 eV either way. Silica's is 9.9 eV against a measured 8.9 (Afanas'ev and Stesmans, 2000)."], "quench_ps": 14.1, "partly_crystallised": false, "density_g_cm3": 5.968, "optical_permittivity_zz": 4.228, "gap_ev": {"r2scan": 3.905, "hse06": 4.897, "dielectric_dependent_pbe0": 5.522, "dielectric_dependent_pbe0_with_vibrations": 5.438}, "cations": {"La": {"anions_around": 6.393, "median_bond_angstrom": 2.454}, "Zr": {"anions_around": 5.714, "median_bond_angstrom": 2.092}}, "largest_force_left_ev_angstrom": 0.033, "structure_from_learned_potential": {"lattice_angstrom": [[11.445, 0.0, 0.0], [0.0, 11.445, 0.0], [0.0, 0.0, 11.445]], "sites_fractional": [["O", 0.9808, 0.9909, 0.3806], ["La", 0.0713, 0.0997, 0.7641], ["O", 0.6087, 0.4879, 0.9331], ["O", 0.0937, 0.7566, 0.3881], ["La", 0.7125, 0.6418, 0.5205], ["Zr", 0.5229, 0.6241, 0.282], ["O", 0.3576, 0.3831, 0.4877], ["O", 0.5703, 0.5258, 0.4163], ["La", 0.0211, 0.1112, 0.1931], ["O", 0.7373, 0.3121, 0.1077], ["La", 0.8784, 0.6222, 0.7852], ["La", 0.533, 0.3662, 0.1064], ["O", 0.0708, 0.6268, 0.8703], ["O", 0.9805, 0.6938, 0.6143], ["Zr", 0.8622, 0.359, 0.6342], ["La", 0.1671, 0.9618, 0.4386], ["O", 0.8814, 0.6098, 0.3863], ["La", 0.5533, 0.7945, 0.7716], ["O", 0.1676, 0.2257, 0.3178], ["O", 0.3735, 0.4158, 0.866], ["O", 0.8564, 0.5279, 0.9715], ["O", 0.8662, 0.2153, 0.286], ["La", 0.5496, 0.3237, 0.4877], ["O", 0.7622, 0.3254, 0.4834], ["O", 0.1879, 0.5614, 0.0585], ["La", 0.3665, 0.1424, 0.272], ["La", 0.5787, 0.9288, 0.4862], ["O", 0.9895, 0.4269, 0.5169], ["O", 0.8522, 0.1159, 0.8701], ["Zr", 0.0095, 0.6257, 0.0467], ["O", 0.4202, 0.5399, 0.1664], ["La", 0.6562, 0.1037, 0.787], ["La", 0.8871, 0.8843, 0.6245], ["O", 0.9483, 0.1982, 0.6233], ["La", 0.1649, 0.3917, 0.1779], ["O", 0.5347, 0.2735, 0.2844], ["O", 0.7452, 0.7584, 0.711], ["La", 0.3408, 0.2105, 0.9234], ["O", 0.7298, 0.0201, 0.6147], ["O", 0.7155, 0.309, 0.7522], ["O", 0.3308, 0.2773, 0.1144], ["O", 0.1622, 0.5158, 0.361], ["Zr", 0.3643, 0.0829, 0.6521], ["La", 0.1621, 0.4536, 0.7986], ["O", 0.5304, 0.4726, 0.6528], ["O", 0.4659, 0.2188, 0.6943], ["O", 0.7772, 0.8324, 0.4553], ["O", 0.1631, 0.2622, 0.8384], ["O", 0.0544, 0.031, 0.9994], ["La", 0.5449, 0.8769, 0.0904], ["O", 0.0731, 0.7766, 0.1171], ["La", 0.8724, 0.3094, 0.9493], ["La", 0.8342, 0.4153, 0.2811], ["O", 0.8378, 0.984, 0.1643], ["O", 0.3841, 0.6907, 0.3694], ["O", 0.3841, 0.0334, 0.4742], ["O", 0.5424, 0.245, 0.9239], ["O", 0.5352, 0.738, 0.5747], ["O", 0.4873, 0.0622, 0.1343], ["La", 0.8902, 0.8124, 0.2882], ["La", 0.226, 0.6812, 0.2471], ["O", 0.1034, 0.9237, 0.622], ["O", 0.5801, 0.7087, 0.9745], ["La", 0.8668, 0.9302, 0.9655], ["La", 0.1532, 0.759, 0.7273], ["La", 0.6901, 0.1307, 0.1923], ["La", 0.2062, 0.915, 0.0339], ["O", 0.2823, 0.0348, 0.812], ["La", 0.3871, 0.5826, 0.5547], ["O", 0.5015, 0.9702, 0.6837], ["O", 0.0208, 0.2876, 0.0874], ["O", 0.2052, 0.1427, 0.5946], ["La", 0.1697, 0.3214, 0.4948], ["O", 0.9857, 0.5197, 0.1792], ["O", 0.2138, 0.9926, 0.2172], ["Zr", 0.7109, 0.6068, 0.0385], ["O", 0.8391, 0.7302, 0.0698], ["O", 0.1836, 0.566, 0.6188], ["O", 0.789, 0.5189, 0.648], ["O", 0.6537, 0.0807, 0.3793], ["O", 0.3526, 0.7021, 0.7889], ["La", 0.383, 0.6073, 0.9684], ["O", 0.6122, 0.7718, 0.2531], ["La", 0.837, 0.1243, 0.4635], ["O", 0.9615, 0.4117, 0.7792], ["O", 0.9775, 0.8488, 0.8139], ["Zr", 0.0383, 0.5961, 0.4735], ["O", 0.3581, 0.7836, 0.0846], ["O", 0.668, 0.5328, 0.1876], ["Zr", 0.5537, 0.3839, 0.7999], ["O", 0.6512, 0.9426, 0.9193]]}, "structure_after_r2scan": {"lattice_angstrom": [[10.895, -0.178, 0.224], [-0.178, 11.724, -0.069], [0.224, -0.069, 11.822]], "sites_fractional": [["O", 0.97, 0.995, 0.3752], ["La", 0.0525, 0.1009, 0.7428], ["O", 0.5956, 0.4802, 0.9233], ["O", 0.0936, 0.7652, 0.3978], ["La", 0.6947, 0.6361, 0.5408], ["Zr", 0.5388, 0.5868, 0.2607], ["O", 0.3541, 0.3746, 0.469], ["O", 0.599, 0.5118, 0.3974], ["La", 0.0398, 0.119, 0.1955], ["O", 0.7332, 0.2417, 0.0594], ["La", 0.8712, 0.6318, 0.8007], ["La", 0.5461, 0.3361, 0.0773], ["O", 0.0825, 0.6226, 0.8739], ["O", 0.9811, 0.6949, 0.6309], ["Zr", 0.8525, 0.3731, 0.6471], ["La", 0.1687, 0.961, 0.4358], ["O", 0.8839, 0.599, 0.4109], ["La", 0.5415, 0.8103, 0.7839], ["O", 0.1693, 0.2298, 0.3133], ["O", 0.3434, 0.4261, 0.8507], ["O", 0.8615, 0.5108, 0.9869], ["O", 0.8786, 0.2324, 0.2865], ["La", 0.5532, 0.3137, 0.4823], ["O", 0.775, 0.3421, 0.4881], ["O", 0.1923, 0.569, 0.0761], ["La", 0.3758, 0.1406, 0.2751], ["La", 0.5762, 0.9349, 0.5065], ["O", 0.0231, 0.4509, 0.5702], ["O", 0.865, 0.115, 0.8592], ["Zr", 0.012, 0.6163, 0.0498], ["O", 0.4167, 0.5143, 0.1575], ["La", 0.6564, 0.1122, 0.797], ["La", 0.8853, 0.8731, 0.6179], ["O", 0.9547, 0.2245, 0.6129], ["La", 0.1941, 0.4015, 0.19], ["O", 0.5508, 0.2694, 0.2712], ["O", 0.7366, 0.7591, 0.7133], ["La", 0.2777, 0.2296, 0.9294], ["O", 0.7484, 0.022, 0.6221], ["O", 0.7001, 0.3059, 0.7392], ["O", 0.3394, 0.26, 0.1177], ["O", 0.1745, 0.5309, 0.3785], ["Zr", 0.3587, 0.0943, 0.6494], ["La", 0.1452, 0.4628, 0.7602], ["O", 0.519, 0.4747, 0.6405], ["O", 0.463, 0.2326, 0.6638], ["O", 0.7585, 0.8222, 0.452], ["O", 0.1131, 0.2731, 0.8274], ["O", 0.0634, 0.0249, 0.0181], ["La", 0.5702, 0.8617, 0.0952], ["O", 0.0666, 0.7701, 0.1274], ["La", 0.9091, 0.3035, 0.9529], ["La", 0.8237, 0.4311, 0.2992], ["O", 0.7983, 0.9465, 0.1671], ["O", 0.4181, 0.6828, 0.3491], ["O", 0.3793, 0.0216, 0.4811], ["O", 0.5003, 0.244, 0.894], ["O", 0.5104, 0.7422, 0.5902], ["O", 0.5099, 0.0317, 0.1731], ["La", 0.8859, 0.8138, 0.2908], ["La", 0.2316, 0.69, 0.2521], ["O", 0.1054, 0.9277, 0.6159], ["O", 0.5789, 0.7018, 0.9617], ["La", 0.8706, 0.9335, 0.9646], ["La", 0.1633, 0.7806, 0.7385], ["La", 0.6991, 0.1259, 0.2156], ["La", 0.2174, 0.9005, 0.0399], ["O", 0.2634, 0.068, 0.8002], ["La", 0.3836, 0.5756, 0.5218], ["O", 0.4965, 0.9845, 0.6919], ["O", 0.0787, 0.2859, 0.0749], ["O", 0.1998, 0.1476, 0.5809], ["La", 0.1565, 0.3119, 0.4892], ["O", 0.9831, 0.5202, 0.1884], ["O", 0.2162, 0.9947, 0.2208], ["Zr", 0.706, 0.5984, 0.0341], ["O", 0.8474, 0.7213, 0.0102], ["O", 0.2092, 0.6153, 0.6243], ["O", 0.7776, 0.5264, 0.6645], ["O", 0.6413, 0.1092, 0.4184], ["O", 0.3301, 0.7748, 0.8643], ["La", 0.375, 0.6076, 0.9695], ["O", 0.658, 0.704, 0.1882], ["La", 0.8422, 0.1405, 0.4704], ["O", 0.9398, 0.4253, 0.7906], ["O", 0.9787, 0.8615, 0.8111], ["Zr", 0.0453, 0.608, 0.4898], ["O", 0.3641, 0.7767, 0.1099], ["O", 0.6749, 0.4862, 0.1637], ["Zr", 0.5308, 0.3846, 0.7851], ["O", 0.6463, 0.9443, 0.918]]}, "run_times": ["r²SCAN and HSE06 on the channel in our DFT code, 2 runs (3 to 12 atoms): 17 to 235 s each on 16 vCPUs (AMD EPYC, Intel Xeon).", "melt, quench and vibrations of the glass with PET-MAD, 6 runs (91 atoms): 1,679 to 1,784 s each on 4 vCPUs (AMD EPYC).", "r²SCAN relaxation of the glass in our DFT code, 6 runs (91 atoms): 136 to 759 s each on 16 vCPUs (AMD EPYC, Intel Xeon).", "levels of the glass in our DFT code, once with HSE06 and twice with dielectric-dependent PBE0, 6 runs (91 atoms): 269 to 463 s each on 16 vCPUs (AMD EPYC, Intel Xeon).", "melt and quench of the film with PET-MAD, 16 runs (142 atoms): 1,518 to 3,290 s each on 4 vCPUs (AMD EPYC).", "relaxation of the sheet on the film with PET-MAD and D3, 16 runs (178 atoms): 499 to 739 s each on 4 vCPUs (AMD EPYC).", "r²SCAN+rVV10 relaxation of the stack in our DFT code, 16 runs (178 atoms): 115 to 653 s each on 16 vCPUs (AMD EPYC, Intel Xeon)."]}